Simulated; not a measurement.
{"formula": "Ni3ZnB", "space_group": "Pmma", "property": "plasma frequency and Fermi velocity", "method": {"name": "r²SCAN", "program": "The DFT code and BoltzTraP2 26.3.1", "known_error": "In our tests on 28 metals, its plasma frequencies missed the measured ones by 13% in the median and were mostly too high, most of all in the magnets Fe and FeSn, at 1.7 and 2.6 times the measured."}, "notes": ["BoltzTraP2 interpolated the bands from 344 irreducible k-points. The sums over the Fermi surface are at 300 K, without spin–orbit coupling. The plasma frequency is Drude's, unscreened. All electrons are taken to have one mean free path λ, which isn't calculated. Correlations that make electrons heavier are left out."], "structure": {"cell": {"a": 6.767, "b": 2.488, "c": 5.882}, "sites": [["Ni", "2e", 0.25, 0, 0.0528], ["Ni", "4i", 0.0516, 0, 0.7173], ["Zn", "2f", 0.25, 0.5, 0.4287], ["B", "2b", 0, 0.5, 0]], "relaxed_in": "r²SCAN", "starting_structure": "a calculated one from the Alexandria database"}, "values": {"plasma_frequency_eV": 4.25, "rms_fermi_velocity_1e5_m_per_s": 4.15, "resistivity_times_mean_free_path_1e-16_ohm_m2": 12.6, "lowest_plasma_frequency_eV": 3.42, "highest_plasma_frequency_eV": 5.16, "resistivity_times_mean_free_path_along_best_axis_1e-16_ohm_m2": 8.7, "resistivity_times_mean_free_path_along_worst_axis_1e-16_ohm_m2": 19.6}, "ground_state": {"method": "r²SCAN", "program": "dft", "energy_above_hull_meV_per_atom": 81, "magnetic_order": "none"}, "notes_on_the_results": {"notes": ["The plasma frequency is 5.16 eV along b, 3.98 along a and 3.42 along c, with a root mean square of 4.25. On their own k-mesh, these sums have 0.40 states per eV and atom at the Fermi level.", "The resistivity times λ is 8.70 × 10⁻¹⁶ Ω m² along b, 13.8 along a and 19.6 along c, with a harmonic mean of 12.6."]}, "run_times": {"this_property": ["r²SCAN single point with band energies (10 atoms, 440 k-points, bands at 138 k-points): 25 s on 4 vCPUs (Intel Xeon).", "r²SCAN single point with band energies, 2 runs (10 atoms, 440 k-points): 8 s (bands at 344 k-points) and 16 s (bands at 320 k-points) on 16 vCPUs (AMD EPYC).", "BoltzTraP2, band interpolation and Boltzmann transport, 2 runs (10 atoms, 9 bands): 5 s (138 irreducible k-points) and 11 s (344 irreducible k-points) on 4 vCPUs.", "Together these used 9.1 vCPU-minutes."]}}